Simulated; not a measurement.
{"material": "amorphous GeO₂", "defect": "interstitial K", "method": "These results are calculated by density functional theory, in the hybrid HSE06 unless a key names another functional. The film is modelled by 6 periodic cells, with no surface, which were chosen from 11 for a low energy and a wide gap. First the learned potential PET-MAD-S 1.6 quenched them from the melt at about 60 K/ps, with springs to keep hot anions from pairing. r²SCAN then aged each by keeping whichever of over 100 local disturbances lowered it, and r²SCAN+rVV10 relaxed it to zero stress. Plain r²SCAN then relaxed its atoms once more. Each site is a random hollow of a cell. The film only relaxes about the defect, and isn't melted or annealed with it, so an impurity that was there during growth may be bonded otherwise. The search can move the defect by a bond or more, and to another place at each charge. Our plane-wave PAW DFT code relaxed each charge at fixed volume and spin, first in r²SCAN (500 eV) from distorted starts and from the neighbouring charges' structures, and then in HSE06 (450 eV) from the best of those, at the k-point (¼, ¼, ¼), with Γ too for the band edges. Spin–orbit coupling and zero-point motion are left out. Charged cells have Kumagai and Oba's correction, and vertical levels that of Gake et al., both in our own code, with the film's dielectric constants from perturbation theory in r²SCAN, at Γ in one to three of its cells.", "known_error": "In our tests, mostly on vacancies, H and main-group guests in oxides and nitrides, a site's thermodynamic level in HSE06 moved by 0.05 eV in VASP at the same structures (root mean square), by 0.2 in a cell four times as large, and by 0.2 with 60% more starts, which moved a mean of six sites by 0.1. Most hardly moved, and a few by 1 eV or more. Those starts moved HSE06's vertical levels by 0.4 eV, and formation energies in both HSE06 and r²SCAN by 0.2, apart from two sites in Si₃N₄. Where we compared them, HSE06's gaps of such cells lay from about 1.5 eV under measured ones (SiO₂ and AlN) to about 1 over (Nb₂O₅), so whether a level near an edge is in a real film's gap isn't settled.", "check_against_measurements": "In HSE06, eleven vertical levels in amorphous oxides were 0.9 eV from measured absorption, photoemission and detrapping energies (root mean square), which misses our bar of 0.6, though an absorption also has the attraction that these leave out. The error in a change was 1.2 eV, against 2.1 for predicting none. HSE06's thermodynamic levels in two silicate glasses failed against redox potentials in melts: under 80% of pairs were in order, and changes were worse than predicting none. A melt compensates each charge and these cells don't, and the errors follow the defect's charge, by about 1 eV for each unit.", "definitions": "A level is the Fermi level at which two relaxed charges are equal in energy, whatever barrier lies between them. A vertical level keeps the atoms of its first charge, and has no attraction between electron and hole. Each method's edges are its own highest filled and lowest empty levels of the same cell with nothing added. They can be tail states, and they and the film's own traps can lie on the miscoordinated atoms that a fast quench leaves. U is the level at which a charge gains an electron less that at which it loses one. It is given only at sites where every carrier is on or beside the defect, and the spin on the K changes in both steps with no bond between anions made or broken, so its mean needn't be the difference of the mean levels. A carrier counts as spread if under about half of it lies in a sphere of 15 atoms' volume. So small a cell can't hold a shallow, hydrogen-like state. A state with no unpaired electron is spin-restricted. Each method has its own state of each charge, which is the lowest that it found, except that one with a spread carrier has to be 0.7 eV lower to count, and one with a carrier trapped elsewhere 0.5 eV. Charges that weren't tried can be lower, as the film itself can trap further carriers. A bond is any contact within 0.45 Å of the covalent radii's sum that no third atom bridges at over 80°. Formation energies have the Fermi level at the method's own valence edge, and exchange atoms with bcc K. They leave out what the glass itself gained, where undoing the defect shows a gain. If the K held all the change, its formal valence would be the charge. An atom's spin or share is that in its Voronoi cell.", "charges_tried": ["+1", "0"], "site": "1 of 6", "place_angstrom": [4.6, 4.54, 2.59], "the_host_cells_atoms_by_number_of_bonds_in_r2scan": {"Ge": {"4": 36}, "O": {"2": 72}}, "structure_before_relaxing_made_from_the_r2scan_host": {"lattice_angstrom": [[11.444, -0.068, -0.373], [-0.068, 12.42, 0.459], [-0.373, 0.459, 12.699]], "positions_angstrom": {"Ge1": [3.76, 1.46, 8.54], "Ge2": [0.64, 10.19, 10.14], "Ge3": [9.76, 11.11, 5.65], "Ge4": [7.08, 12.01, 9.67], "Ge5": [5.91, 4.74, 8.58], "Ge6": [6.96, 0.12, 1.42], "Ge7": [3.32, 8.8, 7.38], "Ge8": [0.88, 7.41, 3.14], "Ge9": [10.49, 8.45, 7.55], "Ge10": [5.76, 1.45, 11.22], "Ge11": [6.03, 5.96, 5.7], "Ge12": [4.54, 4.21, 11.34], "Ge13": [0.27, 11.69, 3.42], "Ge14": [8.16, 3.76, 5.12], "Ge15": [1.44, 3.83, 12.11], "Ge16": [4.86, 7.42, 12.42], "Ge17": [2.68, 9.98, 2.54], "Ge18": [5.54, 9.24, 9.69], "Ge19": [11.09, 4.19, 6.23], "Ge20": [-0.17, 1.21, 6.78], "Ge21": [9.24, 10.26, 10.93], "Ge22": [9.39, 7.96, 2.38], "Ge23": [6.57, 2.08, 7.36], "Ge24": [7.41, 10.18, 3.67], "Ge25": [11.04, 1.77, 0.88], "Ge26": [1.26, 6.89, 6.11], "Ge27": [7.54, 7.35, 8.1], "Ge28": [8.21, 2.91, 2.11], "Ge29": [0.89, 6.27, 0.23], "Ge30": [9.81, 11.58, 0.73], "Ge31": [2.2, 9.34, 12.5], "Ge32": [4.9, 8.51, 4.62], "Ge33": [7.41, 5.89, 1.35], "Ge34": [0.74, 2.91, 9.08], "Ge35": [9.13, 7.42, 12.09], "Ge36": [1.94, 11.64, 7.79], "O37": [2.0, 11.35, 3.38], "O38": [0.73, 11.54, 9.04], "O39": [10.75, 7.72, 3.42], "O40": [8.85, 8.56, 10.79], "O41": [8.56, 11.0, 12.35], "O42": [9.99, 7.98, 0.74], "O43": [-0.13, 2.69, 5.87], "O44": [2.2, 10.05, 10.9], "O45": [10.34, 1.03, 12.32], "O46": [4.0, 8.82, 8.98], "O47": [7.2, 0.84, 10.44], "O48": [-0.19, 7.68, 6.62], "O49": [9.27, 7.39, 8.2], "O50": [3.12, 3.36, 11.92], "O51": [4.82, 2.18, 7.36], "O52": [8.93, 3.19, 3.67], "O53": [0.53, 3.16, 10.78], "O54": [8.59, 9.48, 2.59], "O55": [8.43, 6.52, 2.62], "O56": [9.79, 12.65, 6.44], "O57": [5.65, 8.4, 11.22], "O58": [6.99, 0.42, 7.7], "O59": [0.75, 5.27, 5.72], "O60": [0.22, 4.37, 8.26], "O61": [11.0, 10.74, 1.7], "O62": [6.97, 1.68, 2.2], "O63": [11.59, 8.7, 8.89], "O64": [5.23, 5.09, 7.0], "O65": [6.9, 4.88, 4.66], "O66": [10.4, 6.26, 11.86], "O67": [4.81, 5.71, 12.12], "O68": [1.22, 12.79, 6.71], "O69": [9.61, 2.77, 1.06], "O70": [6.83, 8.86, 8.59], "O71": [6.88, 6.09, 9.13], "O72": [2.57, 7.23, 7.22], "O73": [4.83, 6.77, 4.71], "O74": [4.55, 9.16, 6.2], "O75": [8.69, -0.15, 1.33], "O76": [0.0, 0.98, 2.76], "O77": [1.9, 7.39, 4.55], "O78": [6.58, 8.83, 4.34], "O79": [4.05, 9.3, 3.34], "O80": [2.1, 10.03, 7.13], "O81": [0.99, 2.8, 0.84], "O82": [7.37, 2.39, 5.86], "O83": [7.71, 6.5, 12.42], "O84": [2.35, 2.47, 8.58], "O85": [0.73, 8.37, 12.38], "O86": [6.99, 3.35, 8.51], "O87": [9.37, 4.56, 6.12], "O88": [4.39, 1.25, 10.16], "O89": [9.79, 9.9, 6.9], "O90": [6.29, 11.24, 2.87], "O91": [8.56, 11.1, 9.56], "O92": [7.15, 7.08, 6.42], "O93": [11.1, 10.93, 4.53], "O94": [5.89, 3.14, 11.66], "O95": [1.48, 8.75, 2.23], "O96": [4.52, 4.48, 9.6], "O97": [3.01, 10.24, 0.84], "O98": [10.94, 10.61, 10.99], "O99": [3.29, 8.02, 12.79], "O100": [8.21, 11.12, 4.89], "O101": [0.92, 6.08, 1.99], "O102": [5.96, 0.07, 0.0], "O103": [3.44, 12.25, 8.41], "O104": [5.73, 10.94, 10.03], "O105": [7.15, 4.21, 1.62], "O106": [1.58, 5.57, 12.19], "O107": [-0.32, 1.65, 8.48], "O108": [6.05, 6.98, 1.27], "K109": [4.6, 4.54, 2.59]}}, "gap_in_hse06_ev": 5.41, "gap_in_r2scan_ev": 4.13, "levels": [{"charges": "+1/0", "above_valence_edge_in_hse06_ev": null, "below_conduction_edge_in_hse06_ev": null, "notes_on_hse06": ["Here there is no value, as a carrier is spread over the cell at charge 0."]}], "states_in_hse06": [{"charge": "+1", "unpaired_electrons": 0, "lowest_of_the_charges_tried_at_fermi_levels": "throughout the gap", "formation_energy_in_r2scan_ev": -5.78, "correction_included_in_hse06_ev": 0.48, "bonds_of_the_added_K": "O at 2.81, O at 2.99, O at 3.05 Å", "unpaired_electrons_tried_in_either_method": [0], "starts": {"HSE06": 1, "r²SCAN": 6}, "largest_force_ev_per_angstrom": 0.013, "relaxed_positions_of_atoms_that_moved_over_0.15_angstrom": {"O39": [10.74, 7.54, 3.45], "O95": [1.34, 8.86, 2.37], "O101": [1.15, 6.12, 2.0], "K109": [3.96, 5.08, 2.57]}}, {"charge": "0", "unpaired_electrons": 1, "carriers": "some spread over the cell", "bonds_of_the_added_K": "O at 2.83, O at 2.98, O at 3.11 Å", "atoms_with_most_spin": [{"atom": "Ge25", "spin": 0.02, "from_the_added_atom_angstrom": 5.6, "bonds": "O at 1.76, O at 1.76, O at 1.76, O at 1.77 Å"}], "unpaired_electrons_tried_in_either_method": [1], "starts": {"HSE06": 2, "r²SCAN": 15}, "largest_force_ev_per_angstrom": 0.021, "relaxed_positions_of_atoms_that_moved_over_0.15_angstrom": {"O39": [10.76, 7.54, 3.44], "O67": [4.7, 5.67, 12.23], "O95": [1.36, 8.88, 2.36], "O101": [1.18, 6.13, 2.0], "K109": [4.04, 5.03, 2.54]}}]}